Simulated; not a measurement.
{"formula": "Sr6Pt2Ag", "space_group": "P-31m", "property": "relaxed structure and formation energy", "method": {"name": "r²SCAN", "program": "our DFT code", "known_error": "On alloys and other crystals with few anions or none in our tests, it missed measured formation enthalpies by 0.05 eV per atom and volumes by 1.5% on average. Its competing phases and elements may have used any of our builds. Put on one zero, their energies agreed within 0.13 meV per atom in nine of ten, but about one magnetic run in fifty ended in another state."}, "notes": ["A learned potential took the relaxation's first steps, and DFT finished it. No distortion of lower symmetry was looked for, except any that an order of spins or orbitals brings, so the crystal may be unstable against one.", "The values with spin–orbit coupling rest on a further run, with no atom moved. All the others leave it out. In our tests on six compounds, our DFT code and VASP differed by 0.01 eV per atom on average in the coupling's effect on the formation energy.", "The hull is built from a list of measured and predicted phases of these elements, in the same method. Most of those were relaxed by a learned potential and then loosely by DFT, which in a few left the potential's cell as it was.", "In our tests the cohesive energies of 22 transition metals missed by 0.4 eV per atom on average, and a compound carries its elements' errors in proportion.", "The states at the Fermi level are averaged over about 0.1 eV.", "The formation energy is relative to fcc Sr (ferromagnetic in r²SCAN, unlike the real metal; the moments lower that metal by about 8 meV per Sr atom), fcc Pt and fcc Ag.", "Our list of phases has no other structure of this formula, so none was compared."], "structure": {"cell": {"a": 7.573, "c": 7.215}, "sites": [["Sr", "6k", 0.3454, 0, 0.2348], ["Pt", "2c", "1/3", "2/3", 0], ["Ag", "1b", 0, 0, 0.5]], "relaxed_in": "r²SCAN", "before_relaxation": {"source": "a calculated one from the Alexandria database", "space_group": "P-31m", "cell": {"a": 7.615, "c": 7.207}, "sites": [["Sr", "6k", 0.3457, 0, 0.2352], ["Pt", "2c", "1/3", "2/3", 0], ["Ag", "1b", 0, 0, 0.5]]}}, "values": {"formation_energy_eV_per_atom": -0.522, "energy_above_hull_meV_per_atom": 38, "cohesive_energy_eV_per_atom": 3.3, "band_gap_eV": 0.0, "states_at_fermi_level_per_eV_per_atom": 0.54, "unenhanced_sommerfeld_coefficient_mJ_per_K2_per_mol_of_atoms": 1.28, "density_g_per_cm3": 4.74, "volume_Å3_per_atom": 39.82, "magnetic_order": "none", "formation_energy_with_spin_orbit_eV_per_atom": -0.489, "band_gap_with_spin_orbit_eV": 0.0, "states_at_fermi_level_with_spin_orbit_per_eV_per_atom": 0.54, "dimensions_of_bonding": 3, "is_polar": false, "nearest_neighbours_Å": {"Sr–Pt": 3.0, "Sr–Ag": 3.24}, "neighbours": {"Sr": "2 Pt at 3.00 Å and 1 Ag at 3.24 Å", "Pt": "6 Sr at 3.00 Å [octahedron]", "Ag": "6 Sr at 3.24 Å [octahedron]"}, "lowest_mixture_of_other_formulas": [{"formula": "Sr7Pt3", "space_group": "Pnma", "share_of_atoms": 0.556, "formation_energy_eV_per_atom": -0.664, "structure_is_from": "the Materials Project"}, {"formula": "SrAg", "space_group": "Pnma", "share_of_atoms": 0.222, "formation_energy_eV_per_atom": -0.289, "structure_is_from": "the Materials Project"}, {"formula": "Sr3Pt", "space_group": "P6_322", "share_of_atoms": 0.222, "formation_energy_eV_per_atom": -0.571, "structure_is_from": "OQMD"}], "energy_above_that_mixture_meV_per_atom": 38}, "notes_on_the_results": {"notes": ["No lower state came from starting with parallel spins."]}, "run_times": {"relaxation_and_ground_state": ["The learned potential PET-MAD, first guess at the structure, which DFT may not use (9 atoms): 24 s on 4 vCPUs (AMD EPYC).", "Our DFT code, r²SCAN single point, 4 runs (9 atoms): from 9 s (5×5×5 k-mesh, light settings) to 31 s (5×5×5 k-mesh, spin-polarised, light settings) on 4 vCPUs (AMD EPYC), summing to 86 s.", "Our DFT code, r²SCAN relaxation, 2 runs (9 atoms): 9 s (5×5×5 k-mesh, 5 steps) and 12 s (7×7×7 k-mesh, 2 steps) on 16 vCPUs (AMD EPYC).", "Our DFT code, r²SCAN single point with band energies (9 atoms, 150 k-points, bands at 106 k-points): 17 s on 16 vCPUs (AMD EPYC).", "Our DFT code, r²SCAN single point with density of states (9 atoms, 4×4×4 k-mesh, 8×8×8 k-mesh for the density of states): 24 s on 4 vCPUs (AMD EPYC).", "Our DFT code, r²SCAN+SOC single point with density of states (9 atoms, 4×4×4 k-mesh, 8×8×8 k-mesh for the density of states): 24 s on 16 vCPUs (AMD EPYC).", "Together these used 25 vCPU-minutes."]}}